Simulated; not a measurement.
{"formula": "Mo2RuSi", "space_group": "Immm", "property": "Mössbauer parameters", "of": {"nucleus": "99Ru"}, "method": {"name": "r²SCAN", "program": "dft", "known_error": "In our tests its isomer shifts missed 11 measured ones by 0.06 mm/s on average, of a range of 1.9."}, "notes": ["The parameters are for atoms at rest. Velocities are for the γ ray of 89.4 keV. The coupling is eQVzz, for the excited level's tabulated quadrupole moment Q of +231 mb (Stone, IAEA, INDC(NDS)-0833, 2021).", "The isomer shift is against Ru metal, from the density at the nucleus by a straight line that is fitted to the measured shifts of 11 sites. Four of those are complex ions, which we calculated in salts of our own choice. We haven't compared this nucleus's calculated couplings with measured ones."], "values": {"sites": {"Ru": {"isomer_shift_mm_per_s": -0.34, "quadrupole_coupling_mm_per_s": 0.64, "Vzz_1e21_V_per_m2": 8.23, "asymmetry": 0.15, "Vzz_axis": "along a"}}}, "structure": {"cell": {"a": 3.113, "b": 4.148, "c": 8.695}, "sites": [["Mo", "4i", 0, 0, 0.2556], ["Ru", "2b", 0, 0.5, 0.5], ["Si", "2d", 0.5, 0, 0.5]], "relaxed_in": "r²SCAN", "starting_structure": "a calculated one from the Alexandria database"}, "ground_state": {"method": "r²SCAN", "program": "dft", "energy_above_hull_meV_per_atom": 90, "magnetic_order": "none"}, "notes_on_the_results": {"notes": ["By Löwdin's projections, Ru's d orbitals hold 7.39 electrons, and dxy + dx²−y² − (dxz + dyz)/2 − dz² is +0.03, with z along the axis of Vzz. These counts move charge from anions to cations, so they compare only between sites with like neighbours, and to about 0.03 electron. A positive imbalance makes Vzz more positive, but uneven p orbitals, which aren't counted, often outweigh it."]}, "run_times": {"this_property": ["r²SCAN single point with electric field gradients, 2 runs (4 atoms): 8 s (8,192 k-points) and 19 s (19,773 k-points) on 16 vCPUs (AMD EPYC).", "r²SCAN single point (4 atoms, 3,840 k-points): 49 s on 4 vCPUs (Intel Xeon).", "Together these used 10 vCPU-minutes."]}}